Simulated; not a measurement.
{"material": "amorphous SiO₂/largely crystalline HfO₂ with an oxide layer of 75% Ti and 25% Ho", "family": "dipole layers between amorphous silica and largely crystalline hafnia", "design": {"dopant": "Ho", "codopant": "Ti", "share": 75}, "added_cations_1e14_per_cm2": {"Ho": 1.81, "Ti": 5.44}, "method": "Learned potentials made this structure. NEP89 quenched the two films, and PET-MAD relaxed them, and then, with every mass set to 25 u, melted the middle of the stack at 5000 K, held it at 3200 K for 4.5 ps, cooled it to 1400 K in 9 ps and then to 100 K, and relaxed it. r²SCAN in our DFT code at 500 eV (PAW, Γ point, dipole correction) then relaxed it for up to 12 steps, towards 0.12 eV/Å. Atoms tagged 0 stayed where the potentials put them, and those tagged 2 moved as one body. The undoped stacks' and crystalline oxides' values were calculated beforehand in our DFT code, with the same PAW files. A threshold shift is the vacuum step of a blank, which is the same stack with a layer of HfO₂, less this stack's. The learned potential is poor for open 4f shells, so it melted Y in place of Ho, and only the DFT relaxation tells the two apart. There Ho is trivalent, with its 4f electrons held in the core, so their levels are left out of the gap.", "check_against_measurements": "This method missed its check: for six elements, differences between mean shifts were 0.32 V off, where 0.25 was allowed and predicting no change gives 0.44. That supports a large change's direction, and not its size. The other quantities are unchecked. No measured shift was compared for Ho. Measured with Ti alone, in other stacks: about +0.25 V for 1 nm of its oxide (Maeng et al., Applied Physics Letters 96, 082905, 2010).", "limits": "There is no silicon channel, gate metal or fixed charge, and the layer was put at the interface by hand. The potentials have no explicit long-range electrostatics. PET-MAD's energies favour large dipoles more than r²SCAN's do, so it probably exaggerates differences between layers. The slab's free faces can set its gap. The melt's height is fixed by an assumed volume for each oxide, which the added thickness mostly repeats.", "note": "This is one small glass. Its step scatters from glass to glass by 0.6 to 1.2 V, depending on the layer, so only the mean of many is a prediction. A state's shares are as our DFT code divides it among the atoms, and another division would give other shares.", "caution": "Some of these results are doubtful; see the notes after them.", "zero_of_the_shifts": "The blank only adds HfO₂ to HfO₂, which should shift nothing, yet its vacuum step lies 0.26 ± 0.05 V from that of the stack with no layer, for an unknown cause. So the zero of these shifts is unsure by about that much, and those from the blank were mostly more negative than the measured ones. This layer's mean shift is negative from the blank and positive from the stack with no layer, so the calculation doesn't show which way it moves a threshold.", "threshold_shift_of_all_cells_V": {"mean": -0.212, "standard_error": 0.063, "cells": 127, "mean_from_the_stack_with_no_layer": 0.057}, "r2SCAN": {"vacuum_step_hafnia_less_silica_eV": -1.042, "slab_gap_eV": 3.164, "highest_filled_state_shares": {"O": 0.95, "Si": 0.0, "Hf": 0.05, "Ho": 0.0, "Ti": 0.0}, "lowest_empty_state_shares": {"O": 0.19, "Si": 0.0, "Hf": 0.02, "Ho": 0.0, "Ti": 0.8}, "threshold_shift_V": -0.225, "largest_force_left_eV_per_angstrom": 0.179, "dopants": {"Ho": {"effective_coordination_number": 5.41, "oxygen_bond_angstrom": 2.267, "share_of_its_oxygens_on_Si": 0.18, "share_of_its_oxygens_on_Hf": 0.82}, "Ti": {"effective_coordination_number": 4.31, "oxygen_bond_angstrom": 1.871, "share_of_its_oxygens_on_Si": 0.33, "share_of_its_oxygens_on_Hf": 0.58}}, "Si_O_Si_bridges": 42, "oxygens_on_one_Si": 12, "O_O_bonds": 0}, "structure_from_the_learned_potentials": {"cell_angstrom": [10.5, 10.5, 29.0], "elements": "O O Si O O O O O O Si Si O Si Si Si O O O Si O O O Si O O O Si Si O O Si O O O Si O Si O O Si O O O O O Si O Si O Si Si O O Si Si Si O O O O O Si O O O O Si Si O O O O Hf O O Hf Hf O O Hf O O O Hf O O O O O O O O O Hf O O O Hf Hf O O Hf O Hf O O Hf O Hf O Hf O O O Hf O Hf Hf O O O O O Hf Hf O Hf Hf Hf Hf O O O O O O Hf O O O O Hf O O O Ho O O O O O Ti O O Ti Ti Ti O O O Ho O Ti O Ti O O", "tags": "01111011100000101111101111100001011011100010001001100011011011101101010121122121111122211211222211222111122221212111122222112112111111221122222211111111111111111111111", "positions_angstrom": [[4.499, 5.243, 8.1], [2.002, 2.511, 9.685], [3.94, 4.217, 15.142], [6.901, 0.46, 17.995], [2.628, 7.929, 11.595], [5.368, 9.921, 7.93], [7.183, 4.627, 13.836], [9.023, 0.234, 10.004], [10.026, 5.818, 10.87], [0.792, 3.009, 8.75], [7.914, 2.068, 6.476], [8.447, 5.785, 8.609], [2.76, 0.124, 5.736], [0.438, 2.083, 5.966], [8.658, 6.365, 10.138], [2.792, 8.955, 5.322], [1.609, 3.099, 12.271], [8.771, 7.968, 9.819], [10.285, 5.513, 12.463], [7.552, 6.061, 11.368], [0.198, 9.028, 11.176], [0.823, 3.657, 5.581], [4.045, 8.144, 10.805], [5.913, 1.248, 9.898], [8.139, 9.197, 11.955], [7.859, 2.67, 10.671], [4.599, 2.098, 12.978], [3.788, 9.513, 8.123], [1.086, 4.467, 8.031], [6.609, 2.054, 5.471], [2.963, 7.455, 6.153], [4.617, 6.7, 10.258], [4.731, 3.863, 5.846], [5.419, 4.31, 15.996], [4.508, 5.13, 9.754], [4.02, 1.155, 5.317], [2.642, 3.112, 11.029], [1.24, 8.507, 13.664], [5.135, 8.792, 11.827], [8.201, 5.135, 7.152], [9.337, 1.757, 5.723], [6.716, 5.608, 6.583], [9.952, 1.569, 11.95], [8.079, 3.522, 7.18], [2.84, 0.066, 7.355], [6.01, 0.874, 8.345], [5.646, 4.009, 10.216], [5.057, 2.26, 6.003], [9.622, 5.495, 6.382], [9.181, 1.779, 10.541], [6.266, 2.584, 10.784], [3.342, 8.028, 7.63], [1.396, 0.926, 5.275], [5.08, 5.308, 6.571], [1.49, 9.001, 12.108], [0.202, 2.619, 12.926], [7.493, 1.018, 7.666], [2.135, 10.433, 12.456], [3.687, 5.795, 14.741], [1.676, 6.366, 6.17], [3.18, 4.576, 10.536], [7.602, 5.976, 13.046], [9.967, 2.839, 9.604], [4.261, 6.503, 5.772], [3.664, 9.304, 9.725], [7.106, 1.901, 15.236], [0.707, 5.04, 6.519], [9.166, 9.268, 10.713], [0.707, 1.94, 7.548], [3.812, 2.143, 11.544], [5.08, 1.998, 7.616], [6.091, 2.195, 12.358], [9.057, 4.825, 22.186], [5.599, 10.481, 20.128], [5.853, 2.46, 19.748], [3.805, 2.238, 23.291], [7.305, 2.239, 23.293], [8.963, 7.525, 16.539], [5.554, 6.188, 23.666], [2.812, 10.082, 14.319], [1.895, 2.342, 19.589], [9.033, 10.318, 19.936], [5.463, 7.736, 19.838], [9.218, 9.008, 18.189], [0.301, 8.962, 21.91], [9.058, 3.383, 23.715], [3.805, 8.961, 21.907], [3.977, 2.874, 18.217], [0.025, 2.585, 17.598], [3.809, 6.239, 21.707], [8.917, 10.391, 16.323], [0.049, 5.358, 17.861], [7.299, 8.96, 21.908], [9.05, 10.074, 22.193], [7.303, 6.241, 21.707], [9.05, 0.939, 23.665], [3.759, 0.07, 18.227], [0.406, 6.53, 19.601], [5.553, 10.078, 22.196], [7.309, 3.711, 21.899], [2.054, 3.381, 23.709], [0.159, 1.304, 19.612], [5.485, 5.147, 20.062], [5.584, 4.065, 18.3], [2.06, 5.18, 19.91], [0.305, 6.242, 21.706], [5.558, 4.827, 22.184], [5.554, 0.942, 23.672], [0.302, 7.484, 23.296], [2.155, 7.73, 19.856], [3.803, 7.485, 23.296], [5.797, 9.281, 16.371], [9.049, 8.629, 23.72], [7.294, 5.476, 18.186], [8.893, 4.003, 18.26], [1.07, 6.473, 15.525], [7.304, 6.758, 19.678], [0.303, 2.238, 23.29], [2.053, 6.186, 23.662], [3.807, 3.71, 21.897], [2.053, 0.939, 23.663], [0.301, 0.99, 21.706], [9.156, 5.051, 20.034], [3.791, 1.462, 19.628], [7.3, 7.485, 23.297], [7.229, 3.14, 17.454], [0.084, 1.093, 16.188], [2.053, 10.073, 22.191], [5.502, 9.344, 18.433], [3.829, 6.555, 19.576], [3.82, 8.069, 17.863], [8.825, 2.354, 19.563], [4.095, 5.524, 17.852], [9.181, 7.616, 19.768], [3.811, 0.99, 21.708], [2.053, 8.628, 23.718], [2.125, 9.23, 18.455], [0.508, 8.001, 18.052], [7.3, 0.991, 21.709], [0.305, 3.711, 21.895], [5.55, 8.632, 23.725], [2.057, 4.825, 22.184], [9.054, 6.188, 23.664], [5.556, 3.385, 23.71], [4.279, 0.858, 13.946], [2.071, 3.902, 17.957], [9.189, 6.346, 13.39], [0.224, 1.981, 14.409], [1.751, 0.079, 15.896], [6.868, 9.993, 14.2], [3.527, 8.279, 14.76], [7.087, 0.137, 15.89], [9.868, 4.005, 12.881], [2.691, 3.634, 15.913], [2.124, 6.864, 14.185], [7.198, 3.673, 15.481], [7.201, 1.249, 19.655], [4.3, 3.465, 13.772], [8.842, 4.538, 16.043], [6.668, 7.176, 13.668], [4.876, 7.192, 16.042], [7.302, 8.358, 18.362], [9.88, 6.134, 16.198], [1.291, 5.877, 12.884], [6.642, 8.86, 12.863], [0.37, 0.012, 18.064], [1.974, 10.373, 20.097]]}, "structure_after_r2SCAN": {"cell_angstrom": [10.5, 10.5, 29.0], "elements": "O O Si O O O O O O Si Si O Si Si Si O O O Si O O O Si O O O Si Si O O Si O O O Si O Si O O Si O O O O O Si O Si O Si Si O O Si Si Si O O O O O Si O O O O Si Si O O O O Hf O O Hf Hf O O Hf O O O Hf O O O O O O O O O Hf O O O Hf Hf O O Hf O Hf O O Hf O Hf O Hf O O O Hf O Hf Hf O O O O O Hf Hf O Hf Hf Hf Hf O O O O O O Hf O O O O Hf O O O Ho O O O O O Ti O O Ti Ti Ti O O O Ho O Ti O Ti O O", "tags": "01111011100000101111101111100001011011100010001001100011011011101101010121122121111122211211222211222111122221212111122222112112111111221122222211111111111111111111111", "positions_angstrom": [[4.499, 5.243, 8.1], [2.049, 2.524, 9.612], [3.841, 4.817, 14.836], [6.831, 1.102, 17.692], [2.756, 8.145, 11.722], [5.368, 9.921, 7.93], [7.017, 4.978, 13.593], [9.038, 0.358, 9.922], [9.962, 5.869, 10.865], [0.792, 3.009, 8.75], [7.914, 2.068, 6.476], [8.447, 5.785, 8.609], [2.76, 0.124, 5.736], [0.438, 2.083, 5.966], [8.674, 6.496, 10.064], [2.792, 8.955, 5.322], [1.575, 3.367, 12.059], [8.873, 8.077, 9.669], [10.27, 5.651, 12.46], [7.523, 6.391, 11.27], [0.405, 9.202, 10.791], [0.823, 3.657, 5.581], [4.127, 8.26, 10.811], [5.909, 1.304, 9.896], [8.423, 9.285, 11.896], [7.826, 2.749, 10.635], [4.544, 2.472, 12.942], [3.788, 9.513, 8.123], [1.086, 4.467, 8.031], [6.609, 2.054, 5.471], [2.963, 7.455, 6.153], [4.642, 6.803, 10.257], [4.731, 3.863, 5.846], [5.261, 4.869, 15.754], [4.531, 5.24, 9.732], [4.02, 1.155, 5.317], [2.658, 3.263, 10.891], [1.054, 8.967, 13.41], [5.315, 8.979, 11.636], [8.201, 5.135, 7.152], [9.337, 1.757, 5.723], [6.716, 5.608, 6.583], [9.922, 1.723, 11.919], [8.079, 3.522, 7.18], [2.84, 0.066, 7.355], [6.01, 0.874, 8.345], [5.66, 4.126, 10.205], [5.057, 2.26, 6.003], [9.622, 5.495, 6.382], [9.154, 1.883, 10.505], [6.23, 2.677, 10.764], [3.342, 8.028, 7.63], [1.396, 0.926, 5.275], [5.08, 5.308, 6.571], [1.57, 9.32, 11.885], [0.28, 2.774, 12.801], [7.493, 1.018, 7.666], [2.191, 10.767, 12.162], [3.703, 6.402, 14.398], [1.676, 6.366, 6.17], [3.151, 4.722, 10.404], [7.55, 6.327, 12.925], [9.967, 2.938, 9.598], [4.261, 6.503, 5.772], [3.609, 9.348, 9.714], [6.928, 2.413, 15.025], [0.707, 5.04, 6.519], [9.312, 9.376, 10.551], [0.707, 1.94, 7.548], [3.843, 2.367, 11.468], [5.08, 1.998, 7.616], [6.055, 2.385, 12.359], [8.862, 5.665, 21.856], [5.434, 11.268, 19.795], [5.641, 3.22, 19.436], [3.61, 3.078, 22.961], [7.11, 3.079, 22.963], [8.85, 8.07, 16.097], [5.36, 7.028, 23.336], [2.494, 10.642, 14.182], [1.69, 3.197, 19.269], [8.776, 11.112, 19.666], [5.279, 8.514, 19.519], [8.962, 9.798, 18.031], [0.106, 9.802, 21.58], [8.863, 4.223, 23.385], [3.61, 9.801, 21.576], [3.743, 3.664, 17.922], [-0.121, 3.273, 17.242], [3.614, 7.079, 21.377], [8.812, 10.982, 16.04], [-0.136, 6.07, 17.534], [7.105, 9.8, 21.578], [8.855, 10.914, 21.863], [7.108, 7.081, 21.377], [8.856, 1.779, 23.335], [3.622, 0.842, 17.905], [0.199, 7.315, 19.241], [5.358, 10.918, 21.866], [7.115, 4.551, 21.569], [1.859, 4.221, 23.379], [0.004, 2.156, 19.337], [5.301, 5.941, 19.729], [5.385, 4.789, 18.007], [1.881, 5.985, 19.547], [0.111, 7.082, 21.376], [5.363, 5.667, 21.854], [5.359, 1.782, 23.342], [0.107, 8.324, 22.966], [1.949, 8.519, 19.507], [3.609, 8.325, 22.966], [5.603, 9.953, 16.061], [8.854, 9.469, 23.39], [7.088, 6.168, 17.828], [8.711, 4.764, 17.948], [1.064, 7.076, 15.363], [7.093, 7.465, 19.328], [0.109, 3.078, 22.959], [1.858, 7.026, 23.332], [3.613, 4.55, 21.567], [1.859, 1.779, 23.332], [0.106, 1.83, 21.376], [8.928, 5.859, 19.696], [3.579, 2.229, 19.302], [7.105, 8.325, 22.967], [7.044, 3.766, 17.244], [-0.031, 1.614, 16.045], [1.858, 10.913, 21.86], [5.321, 10.086, 18.136], [3.612, 7.347, 19.237], [3.634, 8.829, 17.566], [8.665, 3.144, 19.272], [3.945, 6.309, 17.495], [8.945, 8.387, 19.511], [3.616, 1.83, 21.378], [1.858, 9.468, 23.388], [1.929, 10.021, 18.078], [0.236, 8.807, 17.786], [7.106, 1.831, 21.379], [0.111, 4.551, 21.565], [5.356, 9.472, 23.394], [1.862, 5.665, 21.854], [8.859, 7.028, 23.334], [5.361, 4.225, 23.38], [4.051, 1.353, 13.986], [1.853, 4.692, 17.597], [9.164, 6.534, 13.357], [0.652, 1.988, 14.168], [1.576, 0.363, 15.984], [6.89, 10.463, 13.89], [3.326, 8.9, 14.569], [6.958, 0.666, 15.596], [9.925, 4.146, 12.998], [2.533, 4.336, 15.58], [2.049, 7.378, 13.953], [7.028, 4.185, 15.305], [7.026, 2.034, 19.318], [4.24, 3.943, 13.536], [8.653, 5.092, 15.783], [6.749, 7.588, 13.599], [4.69, 7.845, 15.835], [7.106, 9.0, 17.951], [9.732, 6.72, 15.712], [1.235, 6.16, 12.82], [6.802, 9.197, 12.68], [0.114, 0.77, 17.906], [1.84, 11.218, 19.749]]}, "notes_on_the_results": {"known_limit": "Where our DFT code holds a lanthanide's 4f shell in the core, it uses pslibrary's PAW files with an added f projector. That projector was set by agreement with VASP, so a repeat in VASP isn't wholly independent. "}, "run_times": ["melt and quench of 2 cells with the learned potential PET-MAD, 64 runs (167 atoms): 1,998 to 6,622 s each on 4 vCPUs (AMD EPYC, Intel Xeon).", "r²SCAN relaxation in our DFT code, 128 runs (167 atoms): 124 to 1,223 s each on 16 vCPUs (AMD EPYC, Intel Xeon).", "HSE06 single point in our DFT code, 4 runs (167 atoms): 518 to 1,206 s each on 16 vCPUs (AMD EPYC, Intel Xeon)."]}